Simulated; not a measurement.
{"formula": "YSe3", "space_group": "Cmcm", "property": "plasma frequency and Fermi velocity", "method": {"name": "r²SCAN+rVV10", "program": "The DFT code and BoltzTraP2 26.3.1", "known_error": "In our tests on 28 metals, its plasma frequencies missed the measured ones by 13% in the median and were mostly too high, most of all in the magnets Fe and FeSn, at 1.7 and 2.6 times the measured."}, "notes": ["BoltzTraP2 interpolated the bands from 3653 irreducible k-points. The sums over the Fermi surface are at 300 K, without spin–orbit coupling. The plasma frequency is Drude's, unscreened. All electrons are taken to have one mean free path λ, which isn't calculated. Correlations that make electrons heavier are left out."], "values": {"plasma_frequency_eV": 6.66, "rms_fermi_velocity_1e5_m_per_s": 15.4, "resistivity_times_mean_free_path_1e-16_ohm_m2": 17.2, "lowest_plasma_frequency_eV": 0.47, "highest_plasma_frequency_eV": 8.15, "resistivity_times_mean_free_path_along_best_axis_1e-16_ohm_m2": 11.5, "resistivity_times_mean_free_path_along_worst_axis_1e-16_ohm_m2": null}, "structure": {"cell": {"a": 3.893, "b": 24.321, "c": 3.898}, "sites": [["Y", "4c", 0, 0.1702, 0.25], ["Se", "4c", 0, 0.2945, 0.25], ["Se", "4c", 0, 0.5726, 0.25], ["Se", "4c", 0, 0.9276, 0.25]], "relaxed_in": "r²SCAN+rVV10", "starting_structure": "a calculated one from the Open Quantum Materials Database"}, "ground_state": {"method": "r²SCAN+rVV10", "program": "dft", "energy_above_hull_meV_per_atom": 17, "magnetic_order": "none"}, "notes_on_the_results": {"notes": ["The plasma frequency is 8.15 eV along c, 8.14 along a and 0.47 along b, with a root mean square of 6.66. On their own k-mesh, these sums have 0.17 states per eV and atom at the Fermi level.", "The resistivity times λ is 11.5 × 10⁻¹⁶ Ω m² along c, 11.5 along a and 3000 along b, with a harmonic mean of 17.2. A product of over 999 isn't given as a value, since it is only rough, and the k-mesh's noise can make it far too low."]}, "run_times": {"this_property": ["r²SCAN+rVV10 single point with band energies, 8 runs (8 atoms, 240 k-points): from 8 s (bands at 96 k-points) to 44 s (bands at 1,826 k-points) on 16 vCPUs (AMD EPYC), summing to 3.3 min.", "BoltzTraP2, band interpolation and Boltzmann transport, 3 runs (8 atoms, 6 bands): from 11 s (96 irreducible k-points) to 21 s (1,368 irreducible k-points) on 4 vCPUs (AMD EPYC), summing to 45 s.", "BoltzTraP2, band interpolation and Boltzmann transport (8 atoms, 6 bands, 3,653 irreducible k-points): 48 s on 32 vCPUs (Intel Xeon).", "Together these used 82 vCPU-minutes."]}}